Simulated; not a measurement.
{"formula": "Li8PbO6", "space_group": "R-3", "property": "point defect", "of": {"defect": "O vacancy"}, "method": {"name": "DD-RSH-CAM supercell at one k-point, with the atoms held where r²SCAN left them after a search in PBEsol, and corrected for its size", "program": "VASP 6.6.1, with our DFT code for the band gap and the permittivities, and pydefect 0.10.1 for the correction", "known_error": "Seven anion vacancies' levels were 0.2 eV from measured ones on average."}, "notes": ["Charges from +2 to 0 were calculated, in a supercell of 90 atoms whose images lie 9.9 Å apart. There, at one mean-value k-point, away from Γ, VASP relaxed six defect structures with PBEsol, and then, with r²SCAN, the best at each charge that the defect held. A relaxation stops, often at its first step in the second functional, once it is predicted to gain under 4 meV more in the first or 8 meV in the second, and that gain is counted. One that runs out of steps may have up to 50 meV left. The size correction (after Kumagai and Oba) uses a static permittivity of 11.9 to 12.2 by axis.", "In our tests on nine oxides of Zn, Cd or main-group metals, DD-RSH-CAM's gap was always wider than the measured one, by 0.7 eV on average. So this gap may be too wide, and levels may lie nearer one edge or both than is given.", "The remaining notes are on the crystal's structure and ground state.", "The gap in r²SCAN is typically 20 to 30% too narrow, by our tests."], "caution": "Some of these results are doubtful; see the notes after them.", "structure": {"cell": {"a": 5.521, "c": 15.626}, "sites": [["Li", "6c", 0, 0, 0.3491], ["Li", "18f", 0.0199, 0.3712, 0.8787], ["Pb", "3a", 0, 0, 0], ["O", "18f", 0.0083, 0.3559, 0.7507]], "relaxed_in": "r²SCAN", "starting_structure": "a measured one from the Crystallography Open Database"}, "values": {"host_band_gap_eV": 5.85, "stable_charges": [2, 0], "further_charges_may_be_stable": true, "transition_levels": [{"charges": "+2/0", "above_valence_band_eV": 3.25, "below_conduction_band_eV": 2.6}]}, "ground_state": {"method": "r²SCAN", "program": "our DFT code", "energy_above_hull_meV_per_atom": 0, "magnetic_order": "none"}, "notes_on_the_results": {"notes": ["VASP then ran DD-RSH-CAM on three of the defect's structures and on the perfect cell, with the atoms held. Those are the states that were stable in r²SCAN or might become so, and the hybrid hasn't tested any other charge. The valence-band top is the perfect cell's highest level, moved by r²SCAN's step from its k-point to the true top, and the gap of 5.9 eV is DD-RSH-CAM's by our DFT code. These values leave out spin–orbit coupling, which widens the ground state's gap by 0.02 eV. DD-RSH-CAM's share of exact exchange falls from 100% at short range to 29% at long range, which is the inverse of the crystal's electronic permittivity, and is half way between at 0.4 Å.", "As the Fermi level rises through the gap, the defect's charge goes from +2 to 0. (+2/0) lies 3.25 eV above the valence-band top and 2.60 eV below the conduction-band bottom. It takes more than one electron at once, but there the charge +1 lies 0.03 eV higher, so near that a negative U isn't shown. No negative state was found to be stable in the gap.", "Counting from the valence-band top, the study from r²SCAN's energies, in HSE06's gap of 4.1 eV, has (+2/+1) at 2.01 eV; (+1/0) at 2.21 eV. That puts (+2/+1) 2.07 eV and (+1/0) 1.87 eV below HSE06's conduction-band bottom.", "At a charge of +2, its 5 nearest Li (at first 1.87 to 2.12 Å away) move by 0.2 to 0.4 Å outwards, and its nearest Pb (at first 2.19 Å away) moves about 0.15 Å outwards. At a charge of 0, its 5 nearest Li (at first 1.87 to 2.12 Å away) move by 0.1 to 0.4 Å outwards, and its nearest Pb (at first 2.19 Å away) moves about 0.35 Å inwards.", "At a charge of +1, DD-RSH-CAM leaves a force of 1.1 eV/Å, net of any in the perfect cell, on an atom of a localised state that misses being stable by 0.03 eV, so that state might gain up to some tenths of an eV by relaxing.", "No run was made at a negative charge, since the search stops where PBEsol shows no level of the defect's own for more electrons, so such a state isn't ruled out."]}, "run_times": {"this_property": ["Our DFT code, r²SCAN DFPT permittivity and Born charges with their ground state (15 atoms, 4×4×4 k-mesh, further k-points of its own for the field's response): 8 s on 16 vCPUs (AMD EPYC).", "Our DFT code, RPA@r²SCAN dielectric matrix at one q-point with its ground state (15 atoms, 4 k-points, 1,234 empty bands, 150 eV screening cutoff): 16 s on 16 vCPUs (Intel Xeon).", "Our DFT code, DD-RSH-CAM single point (15 atoms, 50 k-points): 21 s on 16 vCPUs (AMD EPYC).", "Our DFT code, DD-RSH-CAM's screened stand-in single point with band energies (15 atoms, 50 k-points, bands at 2 k-points): 34 s on 16 vCPUs (AMD EPYC).", "Our DFT code, r²SCAN single point (15 atoms, 4×4×4 k-mesh): 6 s on 4 vCPUs (AMD EPYC).", "Our DFT code, HSE06 single point with band energies (15 atoms, 50 k-points, bands at 2 k-points): 29 s on 16 vCPUs (AMD EPYC).", "Our DFT code, r²SCAN single point with band energies (15 atoms, 196 k-points, bands at 4 k-points): 7 s on 4 vCPUs (AMD EPYC).", "Our DFT code, r²SCAN DFPT Γ-point phonons, permittivity and Born charges with their ground state (15 atoms, 4×4×4 k-mesh, further k-points of its own for the field's response): 15 s on 16 vCPUs (AMD EPYC).", "pydefect, finite-size charge corrections, 8 runs: 2 to 3 s each on 4 vCPUs, summing to 21 s.", "Its runs, timed or not, include those on the perfect crystal, and the semilocal search for the defect's structures."]}}